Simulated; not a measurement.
{"formula": "Rb2KInCl4", "space_group": "P2/m", "property": "effective masses", "method": {"name": "r²SCAN+rVV10 without spin–orbit coupling or phonons, as the bare bands' conductivity masses, averaged over each edge's carriers at 300 K", "program": "The DFT code and BoltzTraP2 26.3.1", "known_error": "We have no test on bands as narrow as its holes', whose masses depend strongly on the functional, and whose real carriers often hop as small polarons, while in our tests the electrons' masses of 12 semiconductors were 8% off HSE06's."}, "notes": ["A carrier's mass is the harmonic mean over directions.", "The distance to the next band is the least at one k-point, among the states within 0.1 eV of the edge.", "Spin–orbit coupling on its heavy atoms can change the masses markedly.", "Coordinates of k are in the reciprocal axes of the conventional cell.", "The remaining notes are on the crystal's structure and ground state.", "The gap of a halide in r²SCAN+rVV10 is typically 25 to 35% too narrow, by our tests."], "values": {"electron_mass_mₑ": 0.71, "electron_masses_by_direction_mₑ": {"along b": 0.5, "at 18° from the normal to the ab plane": 0.68, "at 18° from a": 1.4}, "electron_density_of_states_mass_mₑ": 0.73, "effective_density_of_conduction_states_at_300_K_per_cm3": 1.6e+19, "conduction_bottom_at": "zone-boundary point k = (0.5, 0, 0)", "distance_to_the_next_conduction_band_eV": 0.78, "hole_mass_mₑ": 4.4, "hole_masses_by_direction_mₑ": {"at 3° from c": 3.5, "along b": 3.8, "at 3° from the normal to the bc plane": 7.4}, "hole_density_of_states_mass_mₑ": 4.4, "effective_density_of_valence_states_at_300_K_per_cm3": 2.3e+20, "valence_top_at": "zone-boundary point k = (0.5, 0.5, 0)", "distance_to_the_next_valence_band_eV": 1.86}, "structure": {"cell": {"a": 7.817, "b": 4.539, "c": 7.893, "beta": 109.44}, "sites": [["Rb", "1a", 0, 0, 0], ["Rb", "1f", 0, 0.5, 0.5], ["K", "1e", 0.5, 0.5, 0], ["In", "1g", 0.5, 0, 0.5], ["Cl", "2m", 0.2617, 0, 0.7572], ["Cl", "2n", 0.2589, 0.5, 0.2486]], "relaxed_in": "r²SCAN+rVV10", "starting_structure": "a calculated one from the Alexandria database"}, "ground_state": {"method": "r²SCAN+rVV10", "program": "dft", "energy_above_hull_meV_per_atom": 56, "magnetic_order": "none"}, "run_times": {"this_property": ["r²SCAN+rVV10 single point with band energies, 5 runs (8 atoms, 32 k-points): from 3 s (bands at 72 k-points) to 30 s (bands at 320 k-points) on 16 vCPUs, summing to 49 s.", "BoltzTraP2, band interpolation and Boltzmann transport (8 atoms, 2 bands, 584 irreducible k-points): 5 s on 4 vCPUs (Intel Xeon).", "Together these used 13 vCPU-minutes."]}}